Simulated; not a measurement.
{"formula": "Cs4Ag3SrF12", "space_group": "Im-3m", "property": "relaxed structure and formation energy", "method": {"name": "r²SCAN", "program": "dft", "known_error": "On oxides and halides in our tests, it missed measured formation enthalpies by 0.07 eV per atom and volumes by 1% on average. Its competing phases and elements may have used any of our builds. Put on one zero, their energies agreed within 0.13 meV per atom in nine of ten, but about one magnetic run in fifty ended in another state."}, "notes": ["A learned potential took the relaxation's first steps, and DFT finished it. No distortion of lower symmetry was looked for, except any that an order of spins or orbitals brings, so the crystal may be unstable against one.", "The hull is built from a list of measured and predicted phases of these elements, in the same method. Most of those were relaxed by a learned potential and then loosely by DFT, which in a few left the potential's cell as it was.", "In our tests the cohesive energies of 22 transition metals missed by 0.4 eV per atom on average, and a compound carries its elements' errors in proportion.", "A label such as F1 counts that element's sites, in the structure's order.", "The formation energy is relative to bcc Cs, fcc Ag, fcc Sr (ferromagnetic in r²SCAN, unlike the real metal; the moments lower that metal by about 8 meV per Sr atom) and F₂ molecules.", "Our list of phases has no other structure of this formula, so none was compared.", "Without a U, r²SCAN can turn an insulating oxide or halide with moments into a metal.", "r²SCAN can give a metal moments that are too large, or that the real one lacks, and can choose the wrong order."], "caution": "Some of these results are doubtful; see the notes after them.", "values": {"formation_energy_eV_per_atom": -2.452, "energy_above_hull_meV_per_atom": 41, "cohesive_energy_eV_per_atom": 3.64, "band_gap_eV": 0.0, "states_at_fermi_level_per_eV_per_atom": 0.12, "unenhanced_sommerfeld_coefficient_mJ_per_K2_per_mol_of_atoms": 0.28, "density_g_per_cm3": 5.28, "volume_Å3_per_atom": 18.4, "magnetic_order": "ferromagnetic", "kind_of_order_is_decided_in_this_method": true, "net_moment_μB_per_formula_unit": 3.0, "dimensions_of_bonding": 3, "is_polar": false, "nearest_neighbours_Å": {"Ag–F": 2.15, "Sr–F": 2.36, "Cs–F": 3.19}, "neighbours": {"Cs": "12 F at 3.19 Å [CsF₁₂ cuboctahedron]", "Ag": "6 F (2 at 2.15 and 4 at 2.26 Å) [AgF₆ octahedron]", "Sr": "6 F at 2.36 Å [SrF₆ octahedron]", "F1": "2 Ag at 2.26 Å (180° apart) and 4 Cs at 3.19 Å", "F2": "1 Ag at 2.15 Å, 1 Sr at 2.36 Å and 4 Cs at 3.19 Å"}, "shortest_distances_of_other_pairs_Å": {"Cs–Ag": 3.91, "Cs–Sr": 3.91}, "lowest_mixture_of_other_formulas": [{"formula": "Cs3Ag2F7", "space_group": "Ccce", "share_of_atoms": 0.6, "formation_energy_eV_per_atom": -2.225, "structure_is_by_analogy": true}, {"formula": "CsAgF3", "space_group": "I4/mcm", "share_of_atoms": 0.25, "formation_energy_eV_per_atom": -2.085, "structure_is_from": "the Materials Project"}, {"formula": "SrF2", "space_group": "Fm-3m", "share_of_atoms": 0.15, "formation_energy_eV_per_atom": -4.24, "structure_is_from": "the Materials Project"}], "energy_above_that_mixture_meV_per_atom": 41}, "structure": {"cell": {"a": 9.029}, "sites": [["Cs", "8c", 0.25, 0.25, 0.25], ["Ag", "6b", 0, 0.5, 0.5], ["Sr", "2a", 0, 0, 0], ["F", "12d", 0.25, 0, 0.5], ["F", "12e", 0.2616, 0, 0]], "relaxed_in": "r²SCAN", "before_relaxation": {"source": "a calculated one from the Alexandria database", "space_group": "Im-3m", "cell": {"a": 9.175}, "sites": [["Cs", "8c", 0.25, 0.25, 0.25], ["Ag", "6b", 0, 0.5, 0.5], ["Sr", "2a", 0, 0, 0], ["F", "12d", 0.25, 0, 0.5], ["F", "12e", 0.2595, 0, 0]]}}, "notes_on_the_results": {"notes": ["The states at the Fermi level are averaged over about 0.1 eV. Its bands overlap so little that this average may be what gives it most of them, so they and the Sommerfeld coefficient are only rough.", "Through its 6 F, Ag shares corners with 4 Ag (Ag–F–Ag 180°) and 2 Sr. Through its 6 F, Sr shares corners with 6 Ag. That count leaves out Cs.", "The Ag ions lie on a symmetry axis and, by a rough count from the net moment, may have their d level partly filled, and no run started from a Jahn–Teller distortion that alternates from ion to ion. So r²SCAN could have missed a gap that needs such a distortion, or an order of the orbitals or charges.", "It has no gap, as the valence and conduction bands overlap, by at least 0.10 eV."]}, "run_times": {"relaxation_and_ground_state": ["The learned potential PET-MAD, first guess at the structure, which DFT may not use (20 atoms): 11 s on 4 vCPUs (AMD EPYC).", "r²SCAN single point, 5 runs (20 atoms): from 9 s (4×4×4 k-mesh, light settings) to 30 s (128 k-points, spin-polarised) on 4 vCPUs (Intel Xeon), summing to 87 s.", "r²SCAN single point, 6 runs (spin-polarised): from 12 s (20 atoms, 7×7×7 k-mesh) to 53 s (40 atoms, 128 k-points) on 16 vCPUs, summing to 2.4 min.", "r²SCAN relaxation, 4 runs (spin-polarised): from 10 s (20 atoms, 4×4×4 k-mesh, 4 steps) to 6.8 min (40 atoms, 63 k-points, 10 steps) on 16 vCPUs, summing to 9.2 min.", "r²SCAN single point with band energies, 5 runs (20 atoms, 256 k-points, spin-polarised): from 13 s (bands at 2 k-points) to 67 s (bands at 96 k-points) on 16 vCPUs (Intel Xeon), summing to 3.0 min.", "Together these used 4.0 vCPU-hours."]}}